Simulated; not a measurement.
{"formula": "Pd5InGe", "space_group": "P4/mmm", "property": "relaxed structure and formation energy", "method": {"name": "r²SCAN", "program": "dft", "known_error": "On alloys and other crystals with few anions or none in our tests, it missed measured formation enthalpies by 0.05 eV per atom and volumes by 1.5% on average. Its competing phases and elements may have used one too. Put on one zero, their energies agreed within 0.13 meV per atom in nine of ten, but about one magnetic run in fifty ended in another state."}, "notes": ["A learned potential took the relaxation's first steps, and DFT finished it. No distortion of lower symmetry was looked for, except any that an order of spins or orbitals brings, so the crystal may be unstable against one.", "The hull is built from a list of measured and predicted phases of these elements, in the same method. Most of those were relaxed by a learned potential and then loosely by DFT, which in a few left the potential's cell as it was.", "In our tests the cohesive energies of 22 transition metals missed by 0.4 eV per atom on average, and a compound carries its elements' errors in proportion.", "The states at the Fermi level are averaged over about 0.1 eV.", "A label such as Pd1 counts that element's sites, in the structure's order.", "Our list of phases has no other structure of this formula, so none was compared."], "values": {"formation_energy_eV_per_atom": -0.524, "energy_above_hull_meV_per_atom": 0, "cohesive_energy_eV_per_atom": 4.35, "band_gap_eV": 0.0, "states_at_fermi_level_per_eV_per_atom": 0.28, "unenhanced_sommerfeld_coefficient_mJ_per_K2_per_mol_of_atoms": 0.65, "density_g_per_cm3": 10.6, "volume_Å3_per_atom": 16.11, "magnetic_order": "none", "dimensions_of_bonding": 3, "is_polar": false, "nearest_neighbours_Å": {"Pd–Ge": 2.5, "Pd–In": 2.84, "Pd–Pd": 2.84}, "neighbours": {"Pd1": "8 Pd at 2.84 Å and 4 In at 2.84 Å [cuboctahedron]", "Pd2": "2 Ge at 2.50 Å (107° apart), 7 Pd (6 at 2.84 and 1 at 2.96 Å) and 2 In at 2.84 Å", "In": "12 Pd at 2.84 Å [cuboctahedron]", "Ge": "8 Pd at 2.50 Å [cube]"}, "lowest_mixture_of_other_formulas": [{"formula": "Pd3In", "space_group": "I4/mmm", "share_of_atoms": 0.571, "formation_energy_eV_per_atom": -0.503, "structure_is_from": "the Materials Project"}, {"formula": "Pd2Ge", "space_group": "P-62m", "share_of_atoms": 0.429, "formation_energy_eV_per_atom": -0.522, "structure_is_from": "the Materials Project"}], "energy_above_that_mixture_meV_per_atom": -13}, "structure": {"cell": {"a": 4.02, "c": 6.978}, "sites": [["Pd", "1a", 0, 0, 0], ["Pd", "4i", 0, 0.5, 0.288], ["In", "1c", 0.5, 0.5, 0], ["Ge", "1b", 0, 0, 0.5]], "relaxed_in": "r²SCAN", "before_relaxation": {"source": "a calculated one, made by putting other elements into a structure from the Materials Project or the Crystallography Open Database and relaxing it with the learned potential PET-OMat", "space_group": "P4/mmm", "cell": {"a": 4.059, "c": 7.049}, "sites": [["Pd", "1a", 0, 0, 0], ["Pd", "4i", 0, 0.5, 0.2881], ["In", "1c", 0.5, 0.5, 0], ["Ge", "1b", 0, 0, 0.5]]}}, "notes_on_the_results": {"notes": ["The formation energy is relative to fcc Pd (ferromagnetic in r²SCAN, unlike the real metal; the moments lower it by about 10 meV per atom), tetragonal In and diamond Ge.", "The relaxed crystal is itself among the listed phases, one from Alexandria.", "No lower state came from starting with parallel spins."]}, "run_times": {"relaxation_and_ground_state": ["The learned potential PET-MAD, first guess at the structure, which DFT may not use (7 atoms): 13 s on 4 vCPUs (AMD EPYC).", "r²SCAN single point, 5 runs (7 atoms): from 7 s (72 k-points, spin-polarised) to 16 s (720 k-points) on 4 vCPUs (AMD EPYC), summing to 52 s.", "r²SCAN relaxation (7 atoms, 384 k-points, 4 steps): 15 s on 4 vCPUs (AMD EPYC).", "r²SCAN relaxation (7 atoms, 720 k-points, 6 steps): 10 s on 16 vCPUs (AMD EPYC).", "r²SCAN single point with band energies (7 atoms, 384 k-points, bands at 193 k-points): 14 s on 4 vCPUs (AMD EPYC).", "Together these used 8.9 vCPU-minutes."]}}